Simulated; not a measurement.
{"formula": "La2Mg3Ni2Ga", "space_group": "Cm", "property": "optical response and colour of a metal", "method": {"name": "r²SCAN", "program": "dft", "known_error": "In our tests on 21 metals, its reflectance near 633 nm missed the measured one by 4 percentage points in the median, but by 19 to 28 in copper, TiN and AuAl₂, and in an earlier test by 38 in VN."}, "notes": ["The spectrum is that of independent particles, without local fields or spin–orbit coupling. The free electrons' damping isn't calculated, but taken as 0.1 eV. The transitions between bands are smeared by 0.1 eV, and their lifetimes, which would smooth peaks and dips, are left out.", "A reflectance is a flat surface's at normal incidence, and the colour is that of its mirror reflection in daylight. They and ε are means over polarisations. The film is free-standing and has that mean ε, and the sunlight is AM1.5G. The sphere is far smaller than the wavelength, and a value for a range is a mean over photon energy.", "r²SCAN misplaces the f levels of La, so the transitions from or to them are unreliable.", "The lowest plasmon is taken as the first energy at which ε₁ rises through zero with an ε₂ under 2, or under 5 if that zero is sharp. The strongest peak of energy loss can lie far higher. Over 8 eV ε₁ often grazes zero, so the plasmon can be many eV wide, and another zero could have counted. Its energy hasn't been tested against measurement."], "structure": {"cell": {"a": 9.897, "b": 4.365, "c": 7.825, "beta": 90.47}, "sites": [["La", "2a", 0, 0, 0], ["La", "2a", 0.1049, 0, 0.5189], ["Mg", "2a", 0.3892, 0, 0.7051], ["Mg", "2a", 0.3918, 0, 0.3094], ["Mg", "2a", 0.7088, 0, 0.1988], ["Ni", "2a", 0.257, 0, 0.9916], ["Ni", "2a", 0.829, 0, 0.5225], ["Ga", "2a", 0.7095, 0, 0.8129]], "relaxed_in": "r²SCAN", "starting_structure": "a calculated one from the Open Quantum Materials Database"}, "values": {"unscreened_plasma_energy_of_free_electrons_eV": 2.58, "least_unscreened_plasma_energy_over_polarisations_eV": 1.87, "polarisation_of_plasmon_and_onset": "in the direction in which the crystal conducts best", "lowest_plasmon_eV": 12.17, "interband_onset_eV": null, "reflectance_percent": {"450 nm": 59, "550 nm": 59, "633 nm": 59, "650 nm": 58}, "permittivity_at_633_nm": {"ε1": -1.0, "ε2": 27}, "interband_ε2": {"0.5 eV": 70, "0.75 eV": 45, "1 eV": 32, "1.25 eV": 23, "1.5 eV": 26, "2 eV": 26, "3 eV": 12, "5 eV": 5.0}, "plasmonic_quality_−ε1/ε2_at_633_nm": 0.04, "colour_CIELAB": {"L*": 81, "a*": -1, "b*": 1, "C*": 1}, "sunlight_absorbed_by_an_opaque_piece_percent": 41, "daylight_through_a_10_nm_film_percent": 19, "width_of_hyperbolic_range_eV": 0.0, "absorption_of_a_small_sphere_in_water_um2_per_um3": {"400 to 700 nm": 16, "700 to 1350 nm": 5.1}, "mean_interband_ε2_from_800_to_2500_nm": 36}, "ground_state": {"method": "r²SCAN", "program": "dft", "energy_above_hull_meV_per_atom": 10, "magnetic_order": "none"}, "notes_on_the_results": {"notes": ["The free electrons' plasma energy is 2.58 eV (3.4 along b, 2.2 at 9° from c and 1.9 nearly perpendicular to the bc plane). The plasmon is given for light polarised in the direction in which the crystal conducts best. With the transitions between bands, the lowest plasmon lies at 12.17 eV, where that polarisation's ε₁ rises through zero and ε₂, with the free electrons' part, is 0.50.", "For light polarised in the direction in which the crystal conducts best, the ε₂ of the transitions between bands is already over 1 at 0.3 eV, the lowest energy that is looked at, so no onset is given. A clear window, in which it stays under 1 just above the plasmon, is looked for only where the plasmon lies under 5 eV.", "At 633 nm, by axis, ε is −3.8 + 20i along b, −1.9 + 38i at 12° from a and 2.6 + 24i at 13° from c. Depending on the polarisation, the reflectance runs from 55 to 64%, a contrast of 10 points by the unrounded values.", "The absorption of a small sphere of it in water has no strong, clear peak between 0.5 and 5 eV, but rises to 104 μm² per μm³ by 5 eV. The sphere's plasmon needs ε₁ near −3.5 and a small ε₂.", "From 0.3 eV, the lowest energy that is looked at, to 2.04 eV, ε₁ is negative for one polarisation and positive for another. But to count as hyperbolic it has to be larger in size than ε₂ in both, and no such range is 0.05 eV wide. Within that stretch it comes nearest at 0.30 eV, where ε is −63 + 148i along b and 45 + 87i nearly perpendicular to the bc plane."]}, "run_times": {"this_property": ["r²SCAN single point with independent-particle optics (8 atoms, 360 k-points, 135 bands, k·p interpolation between the k-points): 2.8 min on 4 vCPUs (AMD EPYC)."]}}